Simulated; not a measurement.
{"formula": "LaTaON2", "space_group": "P2_1/c", "property": "dielectric response", "method": {"name": "r²SCAN perturbation theory, at 0 K", "program": "dft", "known_error": "In our tests against measurements, in r²SCAN, electronic permittivities over 5, in transition metals' compounds, were typically 16% too high (12 crystals), and static ones over 40 were from 6 to 130% too high, the largest worst (8, mostly measured at room temperature)."}, "notes": ["The indices and the reflectance, at normal incidence, hold well below the gap and above the vibrations, and the polarisability is by Clausius and Mossotti's relation. A single permittivity is a mean over directions, and the single index and the reflectance follow from the mean electronic permittivity. The principal indices are listed lowest first, and the birefringence is their spread.", "Tensors have x along a and y in the plane of a and b, and a Born tensor is that of the atom at its site's listed position, with a row for each direction of the field. An element's sites are numbered in the structure's order.", "The listed frequencies are harmonic, at Γ and transverse, with each degenerate set given once. Stability away from Γ wasn't calculated.", "The values leave out spin–orbit coupling.", "The remaining notes are on the crystal's structure and ground state.", "The gap in r²SCAN is typically 20 to 30% too narrow, by our tests."], "caution": "Some of these results are doubtful; see the notes after them.", "values": {"static_permittivity": 257, "electronic_permittivity": 8.84, "ionic_permittivity": 248, "refractive_index": 2.97, "principal_refractive_indices": [2.789, 2.927, 3.188], "birefringence": 0.398, "reflectance_below_the_gap": 0.247, "electronic_polarisability_Å3_per_formula_unit": 11.4, "static_permittivity_tensor": [[65.7, 0, 5.4], [0, 338, 0], [5.4, 0, 367]], "electronic_permittivity_tensor": [[7.78, 0, 0.01], [0, 8.56, 0], [0.01, 0, 10.2]], "born_charges_e": [{"site": "La", "mean": 4.23, "tensor": [[4.28, 0, -0.01], [0.01, 4.05, 0], [-0.01, 0.09, 4.36]]}, {"site": "Ta", "mean": 8.27, "tensor": [[7.02, -0.32, 0.01], [0.58, 8.02, 0.01], [0.01, 0.04, 9.76]]}, {"site": "O", "mean": -3.55, "tensor": [[-4.04, 1.47, 0.01], [1.08, -3.33, 0.02], [0.01, 0.01, -3.26]]}, {"site": "N1", "mean": -4.61, "tensor": [[-3.18, -0.01, -0.01], [0, -3.03, 0.22], [-0.01, 0.11, -7.61]]}, {"site": "N2", "mean": -4.35, "tensor": [[-4.08, -1.75, 0], [-2.48, -5.71, -0.02], [0, -0.02, -3.24]]}], "infrared_active_frequencies_cm-1": [77, 77, 92, 96, 130, 131, 178, 178, 203, 225, 232, 244, 257, 276, 292, 324, 328, 354, 380, 404, 493, 507, 537, 598, 678, 860, 911], "permittivity_that_each_adds": [103, 80.2, 18.8, 0.02, 3.7, 4.0, 0.22, 19.1, 10.5, 0.31, 0.01, 4.44, 0.08, 1.12, 0.01, 0.0, 0.01, 0.0, 0.01, 0.0, 0.12, 0.04, 0.13, 0.84, 0.8, 0.0, 0.1], "other_optical_frequencies_cm-1": [22, 72, 78, 78, 99, 101, 105, 108, 142, 146, 147, 173, 181, 201, 243, 258, 315, 344, 348, 382, 450, 471, 481, 498, 500, 510, 533, 641, 659, 943], "highest_polar_longitudinal_frequency_cm-1": 940}, "measured": ["Measured on LaTaN2O (alloy, C2/m): static permittivity 200."], "structure": {"cell": {"a": 5.694, "b": 5.665, "c": 8.179, "beta": 90.03}, "sites": [["La", "4e", 0.2417, 0.2493, 0], ["Ta", "4e", 0.2631, 0.7459, 0.7497], ["O", "4e", 0.0638, 0.0708, 0.7488], ["N", "4e", 0.2211, 0.747, 0.5001], ["N", "4e", 0.4482, 0.0469, 0.2513]], "relaxed_in": "r²SCAN", "starting_structure": "a calculated one from the Open Quantum Materials Database"}, "ground_state": {"method": "r²SCAN", "program": "dft", "energy_above_hull_meV_per_atom": 0, "magnetic_order": "none"}, "notes_on_the_results": {"notes": ["Of the 248 that the ions add to the mean permittivity, 103 comes from the vibration at 77 cm⁻¹ (kinetic energy 55% N, 21% O and 18% La) and 80.2 from that at 77 cm⁻¹ (38% La, 34% Ta, 15% N and 13% O). The polar vibrations' mean frequency, weighted by what each adds and taken over inverse squares, is 85 cm⁻¹.", "The lowest optical vibration's kinetic energy is 53% N, 27% La and 14% O, and the highest one's 90% N.", "The lowest vibration at Γ, at 22 cm⁻¹, is too near zero to tell whether the crystal would distort.", "The structure's symmetry forbids piezoelectricity.", "The remaining notes are on the crystal's structure and ground state.", "The crystal's structure is within 0.1 Å of space group Pbcm."]}, "run_times": {"this_property": ["r²SCAN DFPT Γ-point phonons, permittivity and Born charges with their ground state (20 atoms, 60 k-points, further k-points of its own for the field's response): 3.5 min on 16 vCPUs (Intel Xeon).", "r²SCAN DFPT Γ-point phonons with their ground state (20 atoms, 216 k-points): 3.3 min on 16 vCPUs (Intel Xeon).", "Together these used 1.8 vCPU-hours."]}}